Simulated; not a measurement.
{"formula": "Sr3Sc4O9", "space_group": "R3", "property": "Raman spectrum", "method": {"name": "harmonic modes at Γ, from force constants, Born charges and Raman tensors by perturbation theory in r²SCAN, with Placzek's formula for a powder's areas at 532 nm and 300 K, off resonance", "program": "The DFT code, with our own scripts for the modes, their symmetries and their areas", "known_error": "In our tests on 40 insulators, half of 110 measured Raman lines were met within 1.4%, and nine in ten within 7%; the line of largest area was the one that is measured strongest in 8 of 10 crystals (whose spectra we took from memory), and no efficiency was set against a measured one."}, "notes": ["Strongest means of largest area. Widths aren't calculated, and a narrow line may stand taller.", "Only a few kinds of bond are examined in naming a mode's motion, so it may also stretch others.", "Polar modes are given at their transverse frequencies, with only the Raman area that is scattered within about 15 cm⁻¹ of those. Their longitudinal and oblique waves scatter at other frequencies, and are left out of the lines, the total and the shares.", "Wavevectors q are in the reciprocal axes of the conventional cell.", "The remaining notes are on the crystal's structure and ground state.", "The gap in r²SCAN is typically 20 to 30% too narrow, by our tests."], "caution": "Some of these results are doubtful; see the notes after them.", "structure": {"cell": {"a": 5.671, "c": 23.6}, "sites": [["Sr", "3a", 0, 0, 0], ["Sr", "3a", 0, 0, 0.1686], ["Sr", "3a", 0, 0, 0.5774], ["Sc", "3a", 0, 0, 0.3029], ["Sc", "3a", 0, 0, 0.4276], ["Sc", "3a", 0, 0, 0.7415], ["Sc", "3a", 0, 0, 0.8669], ["O", "9b", 0.0127, 0.5733, 0.0294], ["O", "9b", 0.1068, 0.3347, 0.9182], ["O", "9b", 0.1151, 0.7735, 0.4763]], "relaxed_in": "r²SCAN", "starting_structure": "a calculated one from the Alexandria database"}, "values": {"lines_allowed_by_symmetry": 30, "strongest_line_cm-1": 396, "strongest_line_percent_of_area": 10, "strongest_line_efficiency_1e-9_per_cm_per_sr": 23, "total_efficiency_1e-9_per_cm_per_sr": 220, "lines": [{"frequency_cm-1": 41, "symmetry": "A", "area_percent_of_strongest": null, "kinetic_energy_and_motion": "Sr 78%, O 17%"}, {"frequency_cm-1": 106, "symmetry": "E", "area_percent_of_strongest": 25, "kinetic_energy_and_motion": "O 52%, Sr 37%"}, {"frequency_cm-1": 115, "symmetry": "E", "area_percent_of_strongest": 20, "kinetic_energy_and_motion": "Sr 82%"}, {"frequency_cm-1": 132, "symmetry": "A", "area_percent_of_strongest": 6, "kinetic_energy_and_motion": "O 75%, Sr 23%"}, {"frequency_cm-1": 155, "symmetry": "A", "area_percent_of_strongest": 31, "kinetic_energy_and_motion": "Sr 91%"}, {"frequency_cm-1": 157, "symmetry": "E", "area_percent_of_strongest": 77, "kinetic_energy_and_motion": "Sr 84%"}, {"frequency_cm-1": 180, "symmetry": "E", "area_percent_of_strongest": 42, "kinetic_energy_and_motion": "O 61%, Sr 22%, Sc 17%"}, {"frequency_cm-1": 184, "symmetry": "A", "area_percent_of_strongest": 20, "kinetic_energy_and_motion": "Sr 45%, O 43%"}, {"frequency_cm-1": 204, "symmetry": "E", "area_percent_of_strongest": 65, "kinetic_energy_and_motion": "O 71%, Sr 19%"}, {"frequency_cm-1": 210, "symmetry": "A", "area_percent_of_strongest": 82, "kinetic_energy_and_motion": "O 77%, Sc 16%"}, {"frequency_cm-1": 228, "symmetry": "E", "area_percent_of_strongest": 11, "kinetic_energy_and_motion": "Sc 56%, O 38%"}, {"frequency_cm-1": 245, "symmetry": "A", "area_percent_of_strongest": 87, "kinetic_energy_and_motion": "Sc 76%, O 21%"}, {"frequency_cm-1": 264, "symmetry": "A", "area_percent_of_strongest": 13, "kinetic_energy_and_motion": "O 94%"}, {"frequency_cm-1": 300, "symmetry": "A", "area_percent_of_strongest": 4, "kinetic_energy_and_motion": "Sc 54%, O 44%; stretches Sc–O"}, {"frequency_cm-1": 301, "symmetry": "E", "area_percent_of_strongest": 6, "kinetic_energy_and_motion": "O 65%, Sc 33%"}, {"frequency_cm-1": 317, "symmetry": "E", "area_percent_of_strongest": 21, "kinetic_energy_and_motion": "Sc 71%, O 25%"}, {"frequency_cm-1": 346, "symmetry": "E", "area_percent_of_strongest": 17, "kinetic_energy_and_motion": "O 59%, Sc 41%"}, {"frequency_cm-1": 354, "symmetry": "A", "area_percent_of_strongest": 4, "kinetic_energy_and_motion": "Sc 55%, O 44%"}, {"frequency_cm-1": 367, "symmetry": "A", "area_percent_of_strongest": 14, "kinetic_energy_and_motion": "Sc 71%, O 26%"}, {"frequency_cm-1": 368, "symmetry": "E", "area_percent_of_strongest": 42, "kinetic_energy_and_motion": "O 84%, Sc 16%; stretches Sc–O"}, {"frequency_cm-1": 389, "symmetry": "E", "area_percent_of_strongest": 10, "kinetic_energy_and_motion": "Sc 69%, O 30%"}, {"frequency_cm-1": 396, "symmetry": "E", "area_percent_of_strongest": 100, "kinetic_energy_and_motion": "O 88%"}, {"frequency_cm-1": 461, "symmetry": "A", "area_percent_of_strongest": 65, "kinetic_energy_and_motion": "O 82%, Sc 17%"}, {"frequency_cm-1": 474, "symmetry": "E", "area_percent_of_strongest": 15, "kinetic_energy_and_motion": "O 91%; stretches Sc–O"}, {"frequency_cm-1": 499, "symmetry": "A", "area_percent_of_strongest": 4, "kinetic_energy_and_motion": "O 69%, Sc 30%"}, {"frequency_cm-1": 511, "symmetry": "E", "area_percent_of_strongest": 30, "kinetic_energy_and_motion": "O 96%; stretches Sc–O"}, {"frequency_cm-1": 521, "symmetry": "E", "area_percent_of_strongest": 87, "kinetic_energy_and_motion": "O 95%; stretches Sc–O"}, {"frequency_cm-1": 599, "symmetry": "A", "area_percent_of_strongest": 2, "kinetic_energy_and_motion": "O 97%; stretches Sc–O"}, {"frequency_cm-1": 673, "symmetry": "A", "area_percent_of_strongest": 64, "kinetic_energy_and_motion": "O 92%; stretches Sc–O"}, {"frequency_cm-1": 732, "symmetry": "A", "area_percent_of_strongest": 1, "kinetic_energy_and_motion": "O 92%; stretches Sc–O"}], "optical_modes_by_where_symmetry_allows_them": {"Raman and infrared": "15A + 15E"}, "mean_electronic_permittivity": 4.01}, "ground_state": {"method": "r²SCAN", "program": "dft", "energy_above_hull_meV_per_atom": 39, "magnetic_order": "none"}, "notes_on_the_results": {"notes": ["Its lines under 50 cm⁻¹ aren't counted among the strongest, in the shares or in the efficiencies. They lie close to the laser's own line, and their areas go nearly as the inverse square of an unsure frequency. As calculated, and in percent of the strongest line above 50 cm⁻¹, the area is 35 at 41 cm⁻¹.", "The line at 245 cm⁻¹ is 87% as strong as the strongest, so a small error could make them change places.", "For the three strongest lines above 50 cm⁻¹, the sites with at least 15% of the kinetic energy are: O2 (38%), O3 (27%) and O1 (23%) in the E line at 396 cm⁻¹; Sc3 (40%) and Sc2 (34%) in the A line at 245 cm⁻¹; O3 (61%) and O1 (33%) in the E line at 521 cm⁻¹. An element's sites are numbered in the structure's order.", "Its harmonic spectrum, by frozen waves, has a mode of 16i cm⁻¹ at q = (0, 1/2, 1), so the crystal may distort at 0 K, and all of this is for the undistorted structure."]}, "run_times": {"this_property": ["r²SCAN DFPT Γ-point phonons, permittivity and Born charges with their ground state (16 atoms, 49 k-points, further k-points of its own for the field's response): 30 s on 16 vCPUs (AMD EPYC).", "r²SCAN DFPT Raman tensors and χ⁽²⁾ with their ground state (16 atoms, 3×3×3 k-mesh, 4×4×4 k-mesh for the density and further k-points of its own for the field's response): 63 s on 16 vCPUs (AMD EPYC).", "Together these used 25 vCPU-minutes."]}}